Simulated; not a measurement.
{"formula": "ZrNBr", "space_group": "R-3m", "property": "point defect", "of": {"defect": "Zr vacancy"}, "method": {"name": "HSE06 supercell at one k-point, with the atoms held where r²SCAN+rVV10 left them after a search in PBEsol, and corrected for its size", "program": "VASP 6.6.1, with our DFT code for the band gap and the permittivities, and pydefect 0.10.1 for the correction"}, "notes": ["Charges from +4 to −4 were calculated, in a supercell of 48 atoms whose images lie 9.6 Å apart. There, at one mean-value k-point, away from Γ, VASP relaxed 68 defect structures with PBEsol, and then, with r²SCAN+rVV10, the best at each charge that the defect held. A relaxation stops, often at its first step in the second functional, once it is predicted to gain under 4 meV more in the first or 8 meV in the second, and that gain is counted. One that runs out of steps may have up to 50 meV left. The size correction (after Kumagai and Oba) uses a static permittivity of 5.9 to 14.4 by axis.", "At a charge of −2 or above, the vacancy's holes can bond the anions around it in many ways. So further starting structures brought those anions together, or moved one towards the empty site. The most promising new structures, if any, were also relaxed in r²SCAN+rVV10, and count where it finds them clearly lower. A still lower one isn't ruled out.", "Only the nearest neighbours are listed, so longer bonds may be left out.", "The remaining notes are on the crystal's structure and ground state.", "The gap in r²SCAN+rVV10 is typically 20 to 30% too narrow, by our tests."], "caution": "Some of these results are doubtful; see the notes after them.", "values": {"host_band_gap_eV": 2.37, "stable_charges": null, "transition_levels": [{"charges": "+2/-3", "above_valence_band_eV": null, "below_conduction_band_eV": null}, {"charges": "-3/-4", "above_valence_band_eV": 1.54, "below_conduction_band_eV": 0.83}]}, "structure": {"cell": {"a": 3.641, "c": 29.342}, "sites": [["Zr", "6c", 0, 0, 0.1224], ["N", "6c", 0, 0, 0.1961], ["Br", "6c", 0, 0, 0.3884]], "relaxed_in": "r²SCAN+rVV10", "starting_structure": "a calculated one from the Materials Project"}, "ground_state": {"method": "r²SCAN+rVV10", "program": "our DFT code", "energy_above_hull_meV_per_atom": 0, "magnetic_order": "none"}, "notes_on_the_results": {"notes": ["VASP then ran HSE06 on eight of the defect's structures and on the perfect cell, with the atoms held. Those are the states that were stable in r²SCAN or might become so, and the hybrid hasn't tested any other charge. The valence-band top is the perfect cell's highest level, moved by r²SCAN's step from its k-point to the true top, and the gap of 2.4 eV is HSE06's by our DFT code.", "The study in r²SCAN has these doubts. The closed shell at a charge of −2 came out unstable beside a stable open one, from whose structure it wasn't started. So a lower form or spin of it may have been missed, and its energy and levels aren't settled. That charge may be the lowest in mid-gap, so the energy there isn't settled. The hybrid ran only on its structures, so a level beside a charge of −2 isn't settled here either.", "As the Fermi level rises through the gap, the defect's charge seems to go from +2 to −3, then −4. (+2/−3) isn't settled, and came out 1.28 eV above the valence-band top and 1.08 eV below the conduction-band bottom. It takes more than one electron at once (negative U), and there the charge +1 lies 0.10 eV higher, 0 lies 0.11 eV higher, −1 lies 0.07 eV higher and −2 lies 0.36 eV higher. (−3/−4) lies 1.54 eV above the valence-band top and 0.83 eV below the conduction-band bottom.", "Counting from the valence-band top, the study from r²SCAN+rVV10's energies, in the same gap, has (+2/−3) at 1.18 eV; (−3/−4) at 1.53 eV. Not all of that study's levels are settled.", "At a charge of −4, its 4 nearest N (at first 2.15 Å away) move about 0.2 Å outwards. At a charge of −3, with one unpaired electron and 63% of the atoms' spin on one N, its 4 nearest N (at first 2.15 Å away) move about 0.2 Å outwards. At a charge of +2, one N atom nearby moves 2.1 Å, into the empty site, and then has 2 N at 1.31 to 1.37 Å.", "At a charge of +2, HSE06 leaves a force of 1.6 eV/Å, net of any in the perfect cell, on an atom, so that state might gain up to some tenths of an eV by relaxing."], "on_the_method": {"known_error": "This sort of defect wasn't checked systematically, but donors' levels deeper than 0.1 eV were 0.3 eV from measured ones on average, and anion vacancies' 0.5 eV."}}, "run_times": {"this_property": ["Our DFT code, r²SCAN single point, 2 runs (6 atoms): 6 s (100 k-points) and 9 s (432 k-points) on 4 vCPUs (AMD EPYC).", "Our DFT code, r²SCAN single point with band energies, 2 runs (6 atoms, 100 k-points): 7 s (bands at 33 k-points) and 8 s (bands at 81 k-points) on 4 vCPUs (AMD EPYC).", "Our DFT code, HSE06 single point with band energies (6 atoms, 100 k-points, bands at 1 k-point): 21 s on 16 vCPUs (AMD EPYC).", "Our DFT code, r²SCAN single point with band energies (6 atoms, 169 k-points, bands at 4 k-points): 6 s on 4 vCPUs (AMD EPYC).", "Our DFT code, r²SCAN DFPT Γ-point phonons, permittivity and Born charges with their ground state (6 atoms, 169 k-points, further k-points of its own for the field's response): 14 s on 16 vCPUs (AMD EPYC).", "pydefect, finite-size charge corrections, 75 runs: 2 to 3 s each on 4 vCPUs, summing to 3.0 min.", "Its runs, timed or not, include those on the perfect crystal, and the semilocal search for the defect's structures."]}}